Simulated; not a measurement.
{"formula": "SrCu2Au4", "space_group": "I4/mmm", "property": "band gap", "method": {"name": "HSE06, without phonons or spin–orbit coupling", "program": "dft", "known_error": "In our tests HSE06 closed several narrow gaps, of up to 0.3 eV, and an optical one of 0.75 eV. A zero can also be false where the real crystal has a lower symmetry."}, "structure": {"cell": {"a": 7.031, "c": 5.223}, "sites": [["Sr", "2a", 0, 0, 0], ["Cu", "4d", 0, 0.5, 0.25], ["Au", "8h", 0.3013, 0.3013, 0]], "relaxed_in": "r²SCAN", "starting_structure": "a calculated one from the Alexandria database"}, "values": {"band_gap_eV": 0.0, "band_gap_with_spin_orbit_eV": null}, "ground_state": {"method": "r²SCAN", "program": "dft", "energy_above_hull_meV_per_atom": 75, "band_gap_eV": 0.0, "band_gap_with_spin_orbit_eV": 0.0, "magnetic_order": "none"}, "notes_on_the_results": {"notes": ["HSE06 with spin–orbit coupling wasn't run, since so plain a metal would have no gap with it either."]}, "run_times": {"this_property": ["HSE06 single point with band energies (7 atoms, 5×5×5 k-mesh, bands at 7 k-points): 21 s on 16 vCPUs (AMD EPYC)."]}}